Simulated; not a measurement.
{"formula": "Ba2Zr3O8", "space_group": "C2/m", "property": "electronic permittivity and Born charges", "method": {"name": "HSE06 perturbation theory, with the ions held, on the structure from r²SCAN", "program": "dft", "known_error": "In our tests of HSE06 on 19 crystals without moments, the electronic permittivity was typically 2% from the measured one, and at worst 35% too low."}, "notes": ["The indices and the reflectance, at normal incidence, hold well below the gap and above the vibrations, and the polarisability is by Clausius and Mossotti's relation. A single permittivity is a mean over directions, and the single index and the reflectance follow from the mean electronic permittivity. The principal indices are listed lowest first, and the birefringence is their spread.", "Tensors have x along a and y in the plane of a and b, and a Born tensor is that of the atom at its site's listed position, with a row for each direction of the field. An element's sites are numbered in the structure's order.", "The structure's stability wasn't tested in HSE06.", "The remaining notes are on the crystal's structure and ground state.", "The gap in r²SCAN is typically 20 to 30% too narrow, by our tests."], "values": {"electronic_permittivity": 3.52, "refractive_index": 1.88, "principal_refractive_indices": [1.797, 1.907, 1.924], "birefringence": 0.128, "reflectance_below_the_gap": 0.093, "electronic_polarisability_Å3_per_formula_unit": 23.6, "electronic_permittivity_tensor": [[3.24, 0, -0.08], [0, 3.7, 0], [-0.08, 0, 3.62]], "born_charges_e": [{"site": "Ba", "mean": 2.77, "tensor": [[3.31, 0, 0.34], [0, 2.42, 0], [0.45, 0, 2.6]]}, {"site": "Zr1", "mean": 4.98, "tensor": [[4.35, 0, -1.66], [0, 4.73, 0], [-2.06, 0, 5.85]]}, {"site": "Zr2", "mean": 4.67, "tensor": [[2.99, 0, -0.05], [0, 6.04, 0], [-0.01, 0, 4.99]]}, {"site": "O1", "mean": -2.51, "tensor": [[-1.84, 0, 0.03], [0, -2.67, 0], [0.06, 0, -3.03]]}, {"site": "O2", "mean": -2.39, "tensor": [[-2.33, 0, 0.44], [0, -3.45, 0], [0.47, 0, -1.4]]}, {"site": "O3", "mean": -2.51, "tensor": [[-2.15, -0.63, 0.03], [-0.68, -2.35, 0.36], [0.03, 0.34, -3.04]]}]}, "structure": {"cell": {"a": 12.541, "b": 6.629, "c": 5.563, "beta": 110.55}, "sites": [["Ba", "4i", 0.2814, 0, 0.8352], ["Zr", "2a", 0, 0, 0], ["Zr", "4h", 0, 0.2618, 0.5], ["O", "4i", 0.0912, 0, 0.4027], ["O", "4i", 0.3992, 0, 0.5273], ["O", "8j", 0.0957, 0.2146, 0.8858]], "relaxed_in": "r²SCAN", "starting_structure": "a guess, made by putting other elements into a known structure and scaling its cell"}, "ground_state": {"method": "r²SCAN", "program": "dft", "energy_above_hull_meV_per_atom": 91, "magnetic_order": "none"}, "run_times": {"this_property": ["HSE06 single point (13 atoms, 16 k-points): 16 s on 16 vCPUs (AMD EPYC).", "HSE06 DFPT permittivity and Born charges with their ground state (13 atoms, 16 k-points): 4.5 min on 16 vCPUs (AMD EPYC).", "Together these used 75 vCPU-minutes."]}}